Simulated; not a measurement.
{"formula": "BaAg2Cl8", "space_group": "I422", "property": "relaxed structure and formation energy", "method": {"name": "r²SCAN+rVV10", "program": "dft"}, "notes": ["A learned potential took the relaxation's first steps, and DFT finished it. No distortion of lower symmetry was looked for, except any that an order of spins or orbitals brings, so the crystal may be unstable against one.", "The hull is built from a list of measured and predicted phases of these elements, in the same method. Most of those were relaxed by a learned potential and then loosely by DFT, which in a few left the potential's cell as it was.", "In our tests the cohesive energies of 22 transition metals missed by 0.4 eV per atom on average, and a compound carries its elements' errors in proportion.", "The formation energy is relative to fcc Ag, bcc Ba and Cl₂ molecules.", "Our list of phases has no other structure of this formula, so none was compared."], "caution": "Some of these results are doubtful; see the notes after them.", "structure": {"cell": {"a": 6.978, "c": 12.654}, "sites": [["Ag", "4d", 0, 0.5, 0.25], ["Ba", "2a", 0, 0, 0], ["Cl", "16k", 0.1559, 0.3185, 0.6232]], "relaxed_in": "r²SCAN+rVV10", "before_relaxation": {"source": "a calculated one, made by putting other elements into a structure from the Materials Project or the Crystallography Open Database and relaxing it with the learned potential PET-OMat", "space_group": "I422", "cell": {"a": 7.188, "c": 13.068}, "sites": [["Ag", "4d", 0, 0.5, 0.25], ["Ba", "2a", 0, 0, 0], ["Cl", "16k", 0.156, 0.3288, 0.6254]]}}, "values": {"formation_energy_eV_per_atom": -1.109, "energy_above_hull_meV_per_atom": 69, "cohesive_energy_eV_per_atom": 2.84, "band_gap_eV": 0.79, "gap_is_direct": false, "least_direct_gap_eV": 0.86, "density_g_per_cm3": 3.43, "volume_Å3_per_atom": 28.01, "magnetic_order": "none", "dimensions_of_bonding": 3, "is_polar": false, "nearest_neighbours_Å": {"Ag–Cl": 2.32, "Ba–Cl": 3.13}, "neighbours": {"Ag": "4 Cl at 2.32 Å [AgCl₄ square]", "Ba": "8 Cl at 3.13 Å [BaCl₈ square antiprism]", "Cl": "1 Ag at 2.32 Å and 1 Ba at 3.13 Å"}, "lowest_mixture_of_other_formulas": [{"formula": "Ag3Cl5", "space_group": "C2/m", "share_of_atoms": 0.485, "formation_energy_eV_per_atom": -0.621, "structure_is_by_analogy": true}, {"formula": "BaCl2", "space_group": "Pnma", "share_of_atoms": 0.273, "formation_energy_eV_per_atom": -3.03, "structure_is_from": "the Materials Project"}, {"formula": "Cl2", "space_group": "Cmce", "share_of_atoms": 0.242, "formation_energy_eV_per_atom": -0.207, "structure_is_from": "the Materials Project"}], "energy_above_that_mixture_meV_per_atom": 69}, "notes_on_the_results": {"notes": ["Through its 4 Cl, Ag shares corners with 4 Ba. Through its 8 Cl, Ba shares corners with 8 Ag.", "No lower state came from starting with parallel or opposed spins.", "The band gap is indirect, from the zone-boundary point k = (0, 0, 1) to the zone-boundary point k = (0.5, 0.5, 0). The least direct gap lies at the zone-boundary point k = (0.5, 0.5, 0). Here k is in the reciprocal axes of the conventional cell.", "At its size, the gap in r²SCAN+rVV10 is typically 20 to 40% too narrow, by our tests, and can be under half the real one."], "on_the_method": {"known_error": "On compounds with a large volume per atom in our tests, it missed measured formation enthalpies by 0.06 eV per atom and volumes by 1.7% on average. Its competing phases and elements may have used any of our builds. Put on one zero, their energies agreed within 0.13 meV per atom in nine of ten, but about one magnetic run in fifty ended in another state."}}, "run_times": {"relaxation_and_ground_state": ["The learned potential PET-MAD, first guess at the structure, which DFT may not use (11 atoms): 14 s on 4 vCPUs (AMD EPYC).", "r²SCAN+rVV10 single point, 5 runs (11 atoms): from 9 s (36 k-points, spin-polarised, light settings) to 32 s (147 k-points) on 4 vCPUs, summing to 1.8 min.", "r²SCAN+rVV10 relaxation (11 atoms, 75 k-points, 6 steps): 9 s on 16 vCPUs (Intel Xeon).", "r²SCAN+rVV10 single point with band energies (11 atoms, 75 k-points, bands at 63 k-points): 12 s on 16 vCPUs (AMD EPYC).", "r²SCAN+rVV10 single point with band energies (11 atoms, 75 k-points, bands at 22 k-points): 30 s on 4 vCPUs (Intel Xeon).", "Together these used 16 vCPU-minutes."]}}